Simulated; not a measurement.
{"formula": "HfTiSbAs", "space_group": "P-6m2", "property": "electric field gradients and quadrupole couplings", "method": {"name": "r²SCAN", "program": "dft", "known_error": "In our tests on 74 crystals, 83 quadrupole couplings of various elements lay typically 10% from the measured ones, and within 25% four times in five, though small ones can be far off."}, "notes": ["The gradients are for atoms at rest. Vzz is the tensor's principal value of largest size. A coupling is the size of eQVzz/h, for the isotope's tabulated quadrupole moment Q (Stone, IAEA, INDC(NDS)-0833, 2021). A site's number counts its element's sites in the structure's order.", "Spin–orbit coupling is left out, which can move the gradients at and beside Hf and Sb. In our tests it moved some heavy elements' by next to nothing, and Bi's in Bi₂Se₃ by over half."], "caution": "Some of these results are doubtful; see the notes after them.", "structure": {"cell": {"a": 3.829, "c": 12.854}, "sites": [["Hf", "2g", 0, 0, 0.3522], ["Ti", "2h", "1/3", "2/3", 0.1383], ["Sb", "1a", 0, 0, 0], ["Sb", "1d", "1/3", "2/3", 0.5], ["As", "2i", "2/3", "1/3", 0.2382]], "relaxed_in": "r²SCAN", "starting_structure": "a calculated one from the Open Quantum Materials Database"}, "values": {"sites": {"Hf": {"Vzz_1e21_V_per_m2": -4.76, "asymmetry": 0.0, "isotope": "177Hf", "quadrupole_coupling_size_MHz": 388, "highest_NQR_line_MHz": 83.1}, "Ti": {"Vzz_1e21_V_per_m2": -1.49, "asymmetry": 0.0, "isotope": "49Ti", "quadrupole_coupling_size_MHz": 8.88, "highest_NQR_line_MHz": 1.9}, "Sb1": {"Vzz_1e21_V_per_m2": -5.75, "asymmetry": 0.0, "isotope": "121Sb", "quadrupole_coupling_size_MHz": 75.5, "highest_NQR_line_MHz": 22.6}, "Sb2": {"Vzz_1e21_V_per_m2": -2.12, "asymmetry": 0.0, "isotope": "121Sb", "quadrupole_coupling_size_MHz": 27.8, "highest_NQR_line_MHz": 8.34}, "As": {"Vzz_1e21_V_per_m2": 2.23, "asymmetry": 0.0, "Vzz_axis": "along c", "isotope": "75As", "quadrupole_coupling_size_MHz": 16.8, "highest_NQR_line_MHz": 8.39}}}, "ground_state": {"method": "r²SCAN", "program": "dft", "energy_above_hull_meV_per_atom": 2, "magnetic_order": "none"}, "notes_on_the_results": {"notes": ["By Löwdin's projections, As's p orbital along the axis of Vzz holds 1.30 electrons, and the two across it 1.31 each on average. These counts move charge from anions to cations, so they compare only between sites with like neighbours, and to about 0.03 electron. In our tests an imbalance of under 0.2 electron followed the gradient poorly.", "At Hf, Ti, Sb1 and Sb2, a coarser mesh of k-points may change the gradient by up to a quarter, or by 0.04 × 10²¹ V/m² where it is small."]}, "run_times": {"this_property": ["r²SCAN single point with electric field gradients (8 atoms, 3,087 k-points): 25 s on 16 vCPUs (AMD EPYC).", "r²SCAN single point with electric field gradients (8 atoms, 1,445 k-points): 38 s on 4 vCPUs (AMD EPYC).", "r²SCAN single point (8 atoms, 676 k-points): 42 s on 4 vCPUs (AMD EPYC).", "Together these used 12 vCPU-minutes."]}}